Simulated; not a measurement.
{"what": "The passage of one Fe atom through monolayer 1T-PtS₂ with no defect.", "series": ["Metals through monolayer 1T-PtS₂ with no defect (the metal changes)", "Fe through openings in monolayer 1T-PtS₂ (the opening changes)", "Fe through sheets with no defect (the sheet changes)"], "method": "Plane-wave PAW DFT in our DFT code, with a smooth cutoff about 570 eV, Gaussian smearing of 0.01 eV, a dipole correction and a search for lower electronic states at each minimum and top. Structures, and every value that names no other method, are from r²SCAN+rVV10 on Γ alone, at its own lattice constant. The values of HSE06+rVV10, rev-vdW-DF2, RPBE are single points at those structures, and not their own minima or saddles. HSE06's rVV10 has our DFT code's own fitted damping. RPBE has no dispersion. Each value under energies includes the change that r²SCAN+rVV10 gave on a Γ-centred 3×3 k-mesh. The periodic cell is neutral, with one guest, and the sheet free-standing, with no substrate, metal film or field. Energies are static, with no zero-point or thermal terms, and with collinear spin and no spin–orbit coupling.", "search": "The learned potential PET-MAD-S 1.6 proposed the structures: it dropped the atom on up to ten spots of each face (or of one, where they're alike) and put it at 16 random places in the sheet, all within 2.4 Å of the cell's middle, and relaxed 6 ways through, of which 3 had their minima relaxed in DFT. The minima and tops given here were then relaxed in r²SCAN+rVV10, with every atom free and the cell fixed, the tops by a climbing elastic band. The atom was also dropped on any of the usual sites that those lacked in r²SCAN+rVV10 itself. The path is the lowest over all those hops, which may be joined through copies by symmetry. Hops that looked far lower than the highest weren't climbed. No path was tried on which the atom stays behind in place of one of the sheet's, so a lower route may exist.", "lab_check": "The barriers are unchecked, as we found no measured one for a metal's passage through a known opening. Against related measurements, mostly on supported sheets or bulk crystals, r²SCAN+rVV10 missed two of our marks. Taking a top under the free atom's energy plus 0.3 eV as passable, it gave 4 of 5 reported outcomes (3 of them inferred with DFT's help), but not the only one that was blocked, Au at bilayer silica. For K on graphene it gave a binding 46% (0.46 eV) stronger, and a height just over 7% lower, than those on graphite, against marks of 25% and 7%. It met our marks on 6 bond lengths in graphene's holes (1.2% off on average; 4 are EXAFS fits of N-doped carbon powders) and on adatoms' sites and magnetism (5 of 6 right, but not Co's site).", "known_errors": "The search can miss a lower path or minimum. A second one, with other random starts and twice the effort, moved 5 of 58 random cases' barriers by over 0.1 eV: one down by 0.4 eV (53%), and four up by 8 to 14%. Another learned potential led DFT to a barrier over 0.1 eV lower in 2 of 27 (by 4 to 5%), and to such a deeper minimum in 1 of 28 (by 7% of its binding). Cells about twice as large moved 10 barriers by 0.05 eV on average (1.5% of their mean, but 45% of the smallest), and their binding energies by up to 7%, though the cases that depend most on the k-mesh weren't among them. In 4 cases VASP, on the same structures, differed by up to 0.02 eV in the barrier (at most 8%) and up to 0.13 eV in the binding energy (29% of that one).", "definitions": "A minimum counts if the guest has pulled none of the sheet's atoms from its place, or else only where no other was found. A landing is the lowest such one that an atom dropped from that side relaxed into, which can lie within the sheet, or at which the proposed paths stopped at over 1.8 Å from the middle on that side, if the way from there has the same top. A barrier is the path's top over that landing, so it leaves out the energy to get away again afterwards. The binding energy is the free atom's and the empty sheet's, less that of the deepest minimum that counts, which needn't lie on the path. A height is over the sheet's middle plane, as that lies about the atom. The solid metal is bcc Fe.", "empty_sheet": {"cell": "Pt16S32", "unstrained_lattice_constant_A": 3.524, "faces_are_alike": true, "widest_straight_channel_radius_to_the_nuclei_A": 1.16, "cell_moment_muB": {"r²SCAN+rVV10": 0.0, "HSE06+rVV10": 0.0, "rev-vdW-DF2": 0.0, "RPBE": 0.0}, "highest_filled_and_lowest_empty_level_from_the_upper_vacuum_eV": {"r²SCAN+rVV10": [-6.82, -4.58], "HSE06+rVV10": [-7.11, -4.36]}}, "free_atom_moment_muB": {"r²SCAN+rVV10": 4.0, "HSE06+rVV10": 4.0, "rev-vdW-DF2": 4.0, "RPBE": 4.0}, "outcome": "A trap lies on the path, out of which the atom has to climb about 1.8 eV in r²SCAN+rVV10, more than the barrier from above. In r²SCAN+rVV10 the cell's moment is 4 μB at the upper landing and 6 at the top, so the barrier assumes that the spin changes freely on the way.", "energies": {"barrier_from_above_eV": {"r²SCAN+rVV10": 0.92, "HSE06+rVV10": 1.04, "rev-vdW-DF2": 0.9, "RPBE": 0.93}, "binding_energy_eV": {"r²SCAN+rVV10": 3.39, "HSE06+rVV10": 2.5, "rev-vdW-DF2": 3.17, "RPBE": 2.57}, "top_over_the_free_atom_eV": {"r²SCAN+rVV10": -1.47, "HSE06+rVV10": -0.55, "rev-vdW-DF2": -1.4, "RPBE": -0.72}, "top_over_the_deepest_minimum_eV": {"r²SCAN+rVV10": 1.91, "HSE06+rVV10": 1.96, "rev-vdW-DF2": 1.78, "RPBE": 1.85}, "deepest_minimum_over_the_solid_metal_eV": {"r²SCAN+rVV10": 1.5}, "top_over_the_solid_metal_eV": {"r²SCAN+rVV10": 3.41}}, "landing_from_above": {"nearest_neighbours_A": {"S": [2.24, 2.24, 2.24]}, "guest_hirshfeld_moment_muB": 3.14, "guest_bader_charge_e": 0.86, "largest_move_of_a_sheet_atom_A": 0.11, "cell_moment_muB": {"r²SCAN+rVV10": 4.0, "HSE06+rVV10": 4.0, "rev-vdW-DF2": 4.0, "RPBE": 4.0}, "about_the_moments": "On the finer k-mesh r²SCAN+rVV10 gives the cell 3.78 μB, so these moments, and the splitting of any levels, come partly from the coarser one.", "highest_filled_and_lowest_empty_level_from_the_upper_vacuum_eV": {"r²SCAN+rVV10": [-5.1, -4.7], "HSE06+rVV10": [-5.2, -4.48]}}, "top_of_the_path": {"nearest_neighbours_A": {"S": [2.24, 2.24, 2.25], "Pt": [2.39, 2.79, 2.8]}, "guest_hirshfeld_moment_muB": 3.5, "guest_bader_charge_e": 1.13, "sheet_bonds_opened": ["Pt–S from 2.39 to 4.05 Å", "Pt–S from 2.39 to 3.47 Å", "Pt–S from 2.39 to 3.48 Å", "Pt–S from 2.39 to 3.36 Å", "Pt–S from 2.39 to 2.89 Å"], "sheet_bonds_made": ["Pt–Pt from 3.52 to 2.58 Å", "Pt–Pt from 3.52 to 2.65 Å"], "largest_move_of_a_sheet_atom_A": 1.43, "cell_moment_muB": {"r²SCAN+rVV10": 6.0, "HSE06+rVV10": 6.0, "rev-vdW-DF2": 5.25, "RPBE": 6.0}, "highest_filled_and_lowest_empty_level_from_the_upper_vacuum_eV": {"r²SCAN+rVV10": [-5.61, -5.18], "HSE06+rVV10": [-6.05, -4.8]}, "energy_of_bending_the_sheet_alone_eV": 5.5}, "structures": {"about": "Cartesian positions in Å, from r²SCAN+rVV10, of the guest and of 24 of the sheet's atoms about its way.", "cell": [[14.094, 0.0, 0.0], [-7.047, 12.206, 0.0], [0.0, 0.0, 16.0]], "empty": ["Pt -0.88 1.53 0.00", "S 0.88 0.51 1.25", "S -0.88 -0.51 -1.25", "S -0.88 3.56 1.25", "S -2.64 2.54 -1.25", "Pt 2.64 -4.58 0.00", "Pt 0.88 -1.53 0.00", "S 2.64 -2.54 1.25", "S 0.88 -3.56 -1.25", "Pt 2.64 1.53 0.00", "S 4.40 0.51 1.25", "S 2.64 -0.51 -1.25", "Pt 0.88 4.58 0.00", "S 2.64 3.56 1.25", "S 0.88 2.54 -1.25", "Pt 4.40 -1.53 0.00", "S 4.40 2.54 -1.25", "Pt -4.40 1.53 0.00", "S -2.64 0.51 1.25", "S -4.40 -0.51 -1.25", "Pt -0.88 -4.58 0.00", "Pt -2.64 -1.53 0.00", "S -0.88 -2.54 1.25", "S -2.64 -3.56 -1.25"], "landing_from_above": ["Fe -0.88 -0.51 2.24", "Pt -0.88 1.54 0.05", "S 0.90 0.52 1.35", "S -0.88 -0.51 -1.19", "S -0.88 3.58 1.26", "S -2.62 2.53 -1.23", "Pt 2.64 -4.58 0.00", "Pt 0.89 -1.53 0.05", "S 2.66 -2.55 1.26", "S 0.88 -3.54 -1.23", "Pt 2.66 1.54 -0.01", "S 4.42 0.52 1.23", "S 2.62 -0.52 -1.23", "Pt 0.88 4.58 0.00", "S 2.66 3.57 1.23", "S 0.86 2.53 -1.23", "Pt 4.41 -1.53 0.00", "S 4.44 2.56 -1.31", "Pt -4.43 1.54 -0.01", "S -2.66 0.52 1.36", "S -4.38 -0.52 -1.23", "Pt -0.88 -4.60 -0.01", "Pt -2.65 -1.53 0.05", "S -0.88 -2.56 1.36", "S -2.64 -3.54 -1.23"], "top_of_the_path": ["Fe 0.89 -0.48 -0.51", "Pt -0.90 1.61 -0.02", "S 0.88 0.73 1.38", "S -1.12 -0.30 -1.50", "S -0.86 3.58 1.31", "S -2.66 2.59 -1.24", "Pt 2.75 -4.62 0.18", "Pt 0.97 -2.87 -0.48", "S 2.63 -2.53 1.24", "S 0.47 -3.85 -2.33", "Pt 2.67 1.61 0.01", "S 4.40 0.55 1.26", "S 2.91 -0.31 -1.46", "Pt 0.89 4.62 0.07", "S 2.63 3.59 1.33", "S 0.89 2.64 -1.25", "Pt 4.40 -1.49 0.01", "S 4.43 2.59 -1.22", "Pt -4.41 1.55 0.01", "S -2.63 0.53 1.22", "S -4.44 -0.48 -1.23", "Pt -0.95 -4.62 0.07", "Pt -2.63 -1.49 -0.05", "S -0.86 -2.51 1.15", "S -2.67 -3.57 -1.23"]}, "run_times": ["relaxation with r²SCAN+rVV10 in our DFT code (3 atoms): 8 s on 8 vCPUs (AMD EPYC).", "starting structures, relaxed by the learned potential PET-MAD-S 1.6 (48 atoms): 29 s on 4 vCPUs (AMD EPYC).", "r²SCAN+rVV10 relaxations in our DFT code, with searches for lower electronic states, 18 runs (48 to 49 atoms): 41 to 2,059 s each on 16 vCPUs (AMD EPYC, AMD EPYC 9755, Intel Xeon).", "a search for resting places and paths, by the learned potential PET-MAD-S 1.6 (49 atoms): 818 s on 8 vCPUs (AMD EPYC).", "r²SCAN+rVV10 climbing elastic band in our DFT code, with a search for lower electronic states at its top, 7 runs (49 atoms): 883 to 3,279 s each on 16 vCPUs (AMD EPYC, Intel Xeon).", "single points in our DFT code, with searches for lower electronic states, by r²SCAN+rVV10, rev-vdW-DF2, RPBE, 5 runs (1 to 49 atoms): 194 to 1,650 s each on 16 vCPUs (AMD EPYC, Intel Xeon).", "HSE06+rVV10 single point in our DFT code, started from r²SCAN+rVV10's, with searches for lower electronic states, 3 runs (49 atoms): 663 to 2,242 s each on 16 vCPUs (AMD EPYC, Intel Xeon).", "single points in our DFT code, with searches for lower electronic states, by r²SCAN+rVV10 (48 atoms): 394 s on 16 vCPUs (AMD EPYC).", "HSE06+rVV10 single point in our DFT code, started from r²SCAN+rVV10's, with searches for lower electronic states (1 atoms): 14 s on one H200.", "HSE06+rVV10 single point in our DFT code, started from r²SCAN+rVV10's, with searches for lower electronic states (48 atoms): 26 s on one H100.", "r²SCAN+rVV10 relaxation of the solid metal in our DFT code (1 atoms): 21 s on 8 vCPUs (AMD EPYC)."]}